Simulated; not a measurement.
{"material": "amorphous Y₀.₇P₀.₃O₁.₁N₀.₄₇ on Si", "family": "amorphous insulators on silicon, germanium and other cubic channels", "design": {"channel": "Si", "host": "Y", "guest": "P", "share": 0.3, "nitrogen": 0.3}, "what": "one cell of amorphous Y₀.₇P₀.₃O₁.₁N₀.₄₇", "formula": "Y28N18O45P12", "method": "Quenched from the melt with the learned potential PET-MAD, which also gave the vibrations, and relaxed with its cell in r²SCAN (our DFT code). The gap with vibrations is from one snapshot, so its difference from the gap at rest is noisy. A gap is at Γ. It passes over one filled level for every 20 anions, and up to as many empty ones that are spread over fewer than ten atoms. The optical permittivity is from r²SCAN in VASP.", "check_against_measurements": {"summary": "This method failed its check, against internal photoemission from one group on 12 channels and photoemission from seven groups on silicon. Between channels, a change in the insulator's conduction edge over the channel's valence edge was 0.68 eV off (root mean square), where 0.5 was allowed and predicting no change gives 0.70. A change of insulator was 0.69 eV off for electrons, against 0.64, and 0.87 for holes, against 0.92. Without silica, both were about twice as far off as predicting no change. Against internal photoemission, the conduction edges of insulators other than silica lay 0.5 eV too low on silicon, on average, and 0.5 eV too high on germanium. Barriers for holes were 0.7 eV too high on average, and Al₂O₃'s and HfO₂'s on silicon 0.9 to 2.3 eV too high. Nine of the alloy channels weren't compared, SiGe among them. The channel's gap, which the barrier for electrons subtracts, is unchecked, as are the density, the permittivity and the bonds.", "properties": {}}, "caveats": ["By our own rule, a cell is partly crystallised if its cations' strongest Bragg peak is over half a perfect crystal's. Glassy ones have 0.15 to 0.4 of it, and some lie between.", "The hybrid's gaps of these glasses can miss those of real films by about 2 eV either way. Silica's is 9.9 eV against a measured 8.9 (Afanas'ev and Stesmans, 2000)."], "quench_ps": 14.4, "partly_crystallised": false, "density_g_cm3": 4.419, "optical_permittivity_zz": 3.842, "gap_ev": {"r2scan": 3.359, "hse06": 4.189, "dielectric_dependent_pbe0": 5.008, "dielectric_dependent_pbe0_with_vibrations": 5.13}, "cations": {"P": {"anions_around": 4.0, "median_bond_angstrom": 1.588}, "Y": {"anions_around": 6.571, "median_bond_angstrom": 2.352}}, "largest_force_left_ev_angstrom": 0.023, "structure_from_learned_potential": {"lattice_angstrom": [[11.313, 0.0, 0.0], [0.0, 11.313, 0.0], [0.0, 0.0, 11.313]], "sites_fractional": [["N", 0.6604, 0.9064, 0.7964], ["P", 0.0952, 0.046, 0.4672], ["Y", 0.9952, 0.9672, 0.1132], ["O", 0.4287, 0.3411, 0.7234], ["P", 0.889, 0.0326, 0.6196], ["O", 0.568, 0.6674, 0.257], ["O", 0.852, 0.3123, 0.5156], ["P", 0.0694, 0.7598, 0.8863], ["O", 0.2918, 0.9113, 0.2918], ["O", 0.9821, 0.6546, 0.3507], ["Y", 0.9919, 0.6775, 0.1436], ["O", 0.3283, 0.2501, 0.2704], ["O", 0.2601, 0.7624, 0.5369], ["O", 0.8306, 0.9235, 0.5541], ["Y", 0.6924, 0.7212, 0.8668], ["Y", 0.3718, 0.7085, 0.9609], ["O", 0.5166, 0.4036, 0.9236], ["N", 0.692, 0.1226, 0.3275], ["Y", 0.8913, 0.8152, 0.4002], ["N", 0.3546, 0.5368, 0.0949], ["O", 0.1565, 0.6818, 0.9646], ["Y", 0.6876, 0.7975, 0.1444], ["O", 0.5287, 0.3512, 0.1824], ["Y", 0.8831, 0.1805, 0.3645], ["N", 0.9896, 0.0641, 0.9446], ["O", 0.1928, 0.0295, 0.137], ["O", 0.2689, 0.5311, 0.5698], ["O", 0.7563, 0.4238, 0.05], ["O", 0.1511, 0.3198, 0.0936], ["O", 0.4812, 0.1142, 0.0561], ["Y", 0.9535, 0.2611, 0.068], ["Y", 0.4751, 0.3696, 0.3593], ["Y", 0.4169, 0.7987, 0.3995], ["N", 0.5628, 0.7097, 0.0085], ["O", 0.9673, 0.4953, 0.0131], ["O", 0.131, 0.8237, 0.1669], ["O", 0.6046, 0.6666, 0.7002], ["Y", 0.167, 0.6396, 0.4298], ["N", 0.979, 0.098, 0.5315], ["Y", 0.9543, 0.5003, 0.7311], ["Y", 0.7058, 0.3342, 0.8697], ["O", 0.3065, 0.3324, 0.9016], ["N", 0.6847, 0.4999, 0.3795], ["O", 0.3011, 0.6805, 0.2805], ["O", 0.6983, 0.736, 0.4176], ["Y", 0.2616, 0.2126, 0.6984], ["P", 0.8292, 0.5308, 0.9966], ["O", 0.7829, 0.2065, 0.9942], ["Y", 0.6712, 0.5185, 0.5981], ["Y", 0.1489, 0.3342, 0.295], ["P", 0.2873, 0.5622, 0.2136], ["O", 0.1078, 0.1384, 0.3599], ["Y", 0.5666, 0.1627, 0.6662], ["Y", 0.1852, 0.478, 0.9845], ["N", 0.7959, 0.5388, 0.8593], ["Y", 0.3211, 0.0905, 0.3649], ["O", 0.9074, 0.1183, 0.1845], ["O", 0.4952, 0.1842, 0.4408], ["Y", 0.7881, 0.0463, 0.8663], ["Y", 0.8941, 0.4797, 0.406], ["N", 0.3546, 0.5429, 0.8286], ["N", 0.798, 0.6413, 0.079], ["N", 0.128, 0.8812, 0.8409], ["N", 0.506, 0.6112, 0.4724], ["Y", 0.6614, 0.1338, 0.125], ["P", 0.2414, 0.9061, 0.1641], ["O", 0.6152, 0.1509, 0.8469], ["O", 0.056, 0.9246, 0.4127], ["P", 0.6153, 0.6225, 0.3821], ["O", 0.9676, 0.7921, 0.9742], ["Y", 0.5777, 0.5269, 0.0971], ["P", 0.5861, 0.0793, 0.4035], ["Y", 0.3768, 0.265, 0.0842], ["P", 0.1888, 0.4202, 0.559], ["P", 0.8075, 0.2756, 0.6447], ["Y", 0.4037, 0.6602, 0.6565], ["N", 0.7859, 0.1292, 0.648], ["O", 0.1474, 0.0871, 0.7759], ["N", 0.0899, 0.4518, 0.4644], ["O", 0.6952, 0.9638, 0.045], ["P", 0.0507, 0.0072, 0.8314], ["O", 0.6121, 0.0266, 0.5256], ["N", 0.673, 0.3307, 0.6577], ["Y", 0.2819, 0.9171, 0.6788], ["N", 0.8827, 0.317, 0.7553], ["N", 0.9439, 0.98, 0.7376], ["O", 0.2664, 0.3127, 0.5178], ["O", 0.1416, 0.3875, 0.6846], ["P", 0.4051, 0.4139, 0.8385], ["O", 0.3074, 0.4715, 0.3159], ["O", 0.0298, 0.6763, 0.7872], ["O", 0.3875, 0.8099, 0.8015], ["O", 0.1493, 0.5488, 0.1914], ["Y", 0.6429, 0.8507, 0.6145], ["O", 0.3364, 0.865, 0.0783], ["O", 0.502, 0.9878, 0.3407], ["Y", 0.5048, 0.9851, 0.896], ["O", 0.9494, 0.3412, 0.2697], ["O", 0.4579, 0.8498, 0.5753], ["O", 0.398, 0.0734, 0.7371], ["O", 0.8756, 0.8375, 0.2141], ["O", 0.8555, 0.56, 0.5826], ["N", 0.2185, 0.0488, 0.5343]]}, "structure_after_r2scan": {"lattice_angstrom": [[11.239, -0.057, 0.06], [-0.057, 11.365, -0.161], [0.06, -0.161, 11.279]], "sites_fractional": [["N", 0.6592, 0.9051, 0.7983], ["P", 0.098, 0.0479, 0.4676], ["Y", 0.9968, 0.9657, 0.1147], ["O", 0.4291, 0.3372, 0.7189], ["P", 0.8909, 0.0347, 0.6219], ["O", 0.5719, 0.6665, 0.2604], ["O", 0.8552, 0.3126, 0.5199], ["P", 0.0691, 0.761, 0.8848], ["O", 0.2967, 0.9068, 0.2897], ["O", 0.9822, 0.6523, 0.3503], ["Y", 0.993, 0.6779, 0.1425], ["O", 0.3291, 0.2512, 0.2669], ["O", 0.2593, 0.7634, 0.5364], ["O", 0.8321, 0.9257, 0.5536], ["Y", 0.6935, 0.7219, 0.8651], ["Y", 0.3745, 0.7056, 0.9598], ["O", 0.5143, 0.4, 0.9222], ["N", 0.6905, 0.1299, 0.3295], ["Y", 0.8927, 0.813, 0.4014], ["N", 0.3558, 0.5347, 0.0921], ["O", 0.1568, 0.6832, 0.9582], ["Y", 0.6868, 0.7997, 0.1451], ["O", 0.5297, 0.3527, 0.1811], ["Y", 0.8841, 0.1776, 0.3687], ["N", 0.9914, 0.0655, 0.9493], ["O", 0.1972, 0.0288, 0.145], ["O", 0.2659, 0.5342, 0.5723], ["O", 0.7614, 0.425, 0.0493], ["O", 0.1516, 0.32, 0.0923], ["O", 0.4755, 0.1151, 0.0559], ["Y", 0.9536, 0.2549, 0.0702], ["Y", 0.4727, 0.3707, 0.3597], ["Y", 0.4183, 0.7983, 0.4002], ["N", 0.565, 0.7072, 0.0093], ["O", 0.97, 0.5009, 0.0056], ["O", 0.1331, 0.8227, 0.1642], ["O", 0.6043, 0.6679, 0.6994], ["Y", 0.1671, 0.6368, 0.4297], ["N", 0.984, 0.1006, 0.5372], ["Y", 0.9533, 0.5, 0.7286], ["Y", 0.7065, 0.3321, 0.8735], ["O", 0.3032, 0.3325, 0.897], ["N", 0.6834, 0.4985, 0.3816], ["O", 0.302, 0.6804, 0.2792], ["O", 0.6979, 0.7343, 0.4252], ["Y", 0.2588, 0.2106, 0.6894], ["P", 0.8302, 0.5329, 0.9945], ["O", 0.7793, 0.2058, 0.9998], ["Y", 0.6682, 0.5149, 0.6003], ["Y", 0.1489, 0.3323, 0.2958], ["P", 0.287, 0.5617, 0.2111], ["O", 0.1093, 0.1389, 0.3614], ["Y", 0.5651, 0.1635, 0.6669], ["Y", 0.1831, 0.4765, 0.9823], ["N", 0.7925, 0.5387, 0.8587], ["Y", 0.322, 0.0903, 0.3546], ["O", 0.909, 0.1154, 0.1871], ["O", 0.4911, 0.1832, 0.4432], ["Y", 0.7853, 0.0452, 0.8708], ["Y", 0.8921, 0.4782, 0.4054], ["N", 0.3587, 0.541, 0.8256], ["N", 0.7991, 0.642, 0.0811], ["N", 0.1268, 0.8824, 0.8392], ["N", 0.5008, 0.6095, 0.4718], ["Y", 0.6553, 0.1351, 0.1288], ["P", 0.2443, 0.9045, 0.1634], ["O", 0.6135, 0.1489, 0.8478], ["O", 0.0564, 0.9272, 0.411], ["P", 0.6149, 0.6208, 0.3857], ["O", 0.968, 0.7941, 0.9757], ["Y", 0.5803, 0.5275, 0.0969], ["P", 0.5852, 0.0809, 0.4045], ["Y", 0.376, 0.2697, 0.0792], ["P", 0.1877, 0.422, 0.5595], ["P", 0.8097, 0.2749, 0.6481], ["Y", 0.403, 0.6623, 0.6567], ["N", 0.7865, 0.1299, 0.6481], ["O", 0.1482, 0.086, 0.7758], ["N", 0.0873, 0.4517, 0.4668], ["O", 0.6952, 0.9644, 0.0487], ["P", 0.0507, 0.0079, 0.8326], ["O", 0.6115, 0.0266, 0.5239], ["N", 0.6754, 0.3297, 0.6621], ["Y", 0.2807, 0.9176, 0.6779], ["N", 0.8855, 0.3166, 0.7596], ["N", 0.9417, 0.9821, 0.7401], ["O", 0.2664, 0.3172, 0.5126], ["O", 0.1416, 0.3875, 0.6848], ["P", 0.4048, 0.4118, 0.835], ["O", 0.3051, 0.4733, 0.3132], ["O", 0.0258, 0.6785, 0.7844], ["O", 0.3839, 0.8118, 0.8037], ["O", 0.1485, 0.549, 0.1884], ["Y", 0.6446, 0.8506, 0.6138], ["O", 0.3381, 0.8671, 0.0727], ["O", 0.5051, 0.9873, 0.3367], ["Y", 0.4986, 0.9864, 0.8944], ["O", 0.9491, 0.3365, 0.2715], ["O", 0.4588, 0.8499, 0.5772], ["O", 0.3963, 0.0743, 0.7363], ["O", 0.8762, 0.8376, 0.2171], ["O", 0.8524, 0.5594, 0.5841], ["N", 0.2242, 0.0507, 0.5308]]}, "run_times": ["r²SCAN and HSE06 on the channel's crystal in our DFT code (8 atoms): 26 s on 16 vCPUs (Intel Xeon).", "melt, quench and vibrations of the glass with PET-MAD, 6 runs (103 atoms): 1,286 to 2,387 s each on 4 vCPUs (AMD EPYC, Intel Xeon).", "r²SCAN relaxation of the glass in our DFT code, 6 runs (103 atoms): 112 to 342 s each on 16 vCPUs (AMD EPYC, Intel Xeon).", "levels of the glass in our DFT code, once with HSE06 and twice with dielectric-dependent PBE0, 6 runs (103 atoms): 266 to 451 s each on 16 vCPUs (AMD EPYC, Intel Xeon).", "melt and quench of the insulator on the channel with PET-MAD, 10 runs (220 atoms): 502 to 1,107 s each on 16 vCPUs (AMD EPYC, Intel Xeon).", "r²SCAN relaxation of the stack in our DFT code, 10 runs (220 atoms): 99 to 355 s each on 16 vCPUs (AMD EPYC, Intel Xeon)."]}